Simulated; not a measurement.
{"formula": "MnPF", "space_group": "P-1", "property": "Bader charges", "method": {"name": "r²SCAN, with Bader's analysis of the density", "program": "our DFT code", "known_error": "In our tests on over 100 crystals, our DFT code's and VASP's mean charges of an element differed by 0.01 e in the median, and by about 0.3 e at most, in perchlorates, where our DFT code's match a calculation with all the electrons."}, "notes": ["A Bader charge is not an oxidation state: in a salt it's usually smaller, and in an alloy it also counts how the atoms share the space.", "Our own script averages the atoms' charges, and gives any maximum of the density on a bond between two like atoms of a non-metal or metalloid to those atoms.", "The remaining notes are on the crystal's structure and ground state.", "r²SCAN can choose the wrong magnetic order, or give one to a crystal that really has none."], "caution": "The crystal's structure or ground state is in some doubt; see the notes after the results.", "values": {"mean_charges_e": {"Mn": 1.34, "P": -0.53, "F": -0.82}, "mean_basin_volumes_Å3": {"Mn": 11.4, "P": 22.5, "F": 13.9}}, "structure": {"cell": {"a": 3.79, "b": 4.452, "c": 6.075, "alpha": 101.01, "beta": 99.12, "gamma": 103.18}, "sites": [["Mn", "2i", 0.1751, 0.4382, 0.257], ["P", "2i", 0.2696, 0.9274, 0.0821], ["F", "2i", 0.2434, 0.3949, 0.6047]], "relaxed_in": "r²SCAN", "starting_structure": "a calculated one from the Alexandria database"}, "ground_state": {"method": "r²SCAN", "program": "our DFT code", "energy_above_hull_meV_per_atom": 202, "magnetic_order": "antiferromagnetic"}, "notes_on_the_results": {"notes": ["The remaining notes are on the crystal's structure and ground state.", "Without a U, the gap in r²SCAN of a compound with moments on an open d shell can be several times too narrow."]}, "run_times": {"this_property": ["Our DFT code, r²SCAN single point with Bader charges (6 atoms, 448 k-points, spin-polarised): 35 s on 16 vCPUs (AMD EPYC)."]}}